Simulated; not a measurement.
{"formula": "CaAl2SiO6", "space_group": "P1", "property": "relaxed structure and formation energy", "method": {"name": "r²SCAN", "program": "dft", "known_error": "On oxides and halides in our tests, it missed measured formation enthalpies by 0.07 eV per atom and volumes by 1% on average. Its competing phases and elements may have used any of our builds. Put on one zero, their energies agreed within 0.13 meV per atom in nine of ten, but about one magnetic run in fifty ended in another state."}, "notes": ["A learned potential took the relaxation's first steps, and DFT finished it. No distortion of lower symmetry was looked for, except any that an order of spins or orbitals brings, so the crystal may be unstable against one.", "The hull is built from a list of measured and predicted phases of these elements, in the same method. Most of those were relaxed by a learned potential and then loosely by DFT, which in a few left the potential's cell as it was.", "A label such as Ca1 counts that element's sites, in the structure's order.", "The formation energy is relative to fcc Ca, fcc Al, diamond Si and O₂ molecules.", "The gap in r²SCAN is typically 20 to 30% too narrow, by our tests."], "caution": "Some of these results are doubtful; see the notes after them.", "values": {"formation_energy_eV_per_atom": -3.29, "energy_above_hull_meV_per_atom": 21, "cohesive_energy_eV_per_atom": 6.39, "band_gap_eV": 5.59, "gap_is_direct": true, "least_direct_gap_eV": 5.59, "density_g_per_cm3": 3.44, "volume_Å3_per_atom": 10.54, "magnetic_order": "none", "dimensions_of_bonding": 3, "is_polar": true, "nearest_neighbours_Å": {"Si–O": 1.62, "Al–O": 1.71, "Ca–O": 2.33}, "neighbours": {"Ca1, Ca2, Ca3 and Ca4": "8 O at 2.33 to 2.59 Å", "Al1, Al2, Al6 and Al7": "6 O at 1.82 to 2.19 Å [AlO₆ octahedron, uneven bonds, angles 76 to 101°]", "Al3, Al4, Al5 and Al8": "4 O at 1.71 to 1.78 Å [AlO₄ tetrahedron, angles 102 to 125°]", "Si1, Si2, Si3 and Si4": "4 O at 1.62 to 1.65 Å [SiO₄ tetrahedron, angles 104 to 118°]", "O1, O2, O12 and O24": "1 Si at 1.62 Å, 1 Al at 1.90 to 1.92 Å (Si–O–Al 141 to 144°) and 1 Ca at 2.41 to 2.51 Å", "O3, O15, O21 and O22": "1 Si at 1.64 to 1.65 Å, 2 Al at 1.96 to 2.19 Å and 1 Ca at 2.39 to 2.43 Å", "O4, O9, O10 and O16": "3 Al at 1.74 to 1.96 Å and 1 Ca at 2.37 to 2.41 Å", "O5, O6, O7, O8, O17, O18, O19 and O20": "1 Si at 1.62 to 1.64 Å, 1 Al at 1.75 to 1.78 Å (Si–O–Al 133 to 137°) and 2 Ca at 2.43 to 2.59 Å", "O11, O13, O14 and O23": "2 Al at 1.71 to 1.84 Å (141 to 145° apart) and 1 Ca at 2.33 to 2.39 Å"}, "shortest_distances_of_other_pairs_Å": {"Al–Al": 2.96, "Ca–Si": 3.06, "Ca–Al": 3.09, "Al–Si": 3.12, "Si–Si": 3.46}, "lowest_mixture_of_other_formulas": [{"formula": "Ca3Al2Si3O12", "space_group": "Ia-3d", "share_of_atoms": 0.667, "formation_energy_eV_per_atom": -3.313, "structure_is_from": "the Materials Project"}, {"formula": "Al2O3", "space_group": "R-3c", "share_of_atoms": 0.333, "formation_energy_eV_per_atom": -3.308, "structure_is_from": "the Materials Project"}], "energy_above_that_mixture_meV_per_atom": 21}, "measured": ["Measured on CaAl2SiO6 (diopside type, C2/c): density 3.435 g/cm³ (298 K, X-ray).", "Measured on CaAl2SiO6 (Ca-Tschermaks, C-centered clinopyroxene, C2/c): density 3.438 g/cm³ (from unit cell).", "Measured on CaAl2SiO6 (Ca-Tschermak clinopyroxene, C2/c): formation enthalpy -3306 kJ/mol (298 K).", "Measured on CaAl2SiO6 (calcium-aluminium pyroxene, C2/c): formation enthalpy -786.8 kcal/mol (298 K).", "Measured on CaAl2SiO6 (pyroxene, C2/c): formation enthalpy -3280.3 kJ/mol, or -3.3998 eV/atom (298.15 K)."], "structure": {"cell": {"a": 5.28, "b": 8.648, "c": 9.615, "alpha": 90.12, "beta": 106.12, "gamma": 90.59}, "sites": [["Ca", "1a", 0, 0, 0], ["Ca", "1a", -0.0019, 0.4961, 0.502], ["Ca", "1a", 0.5036, 0.8744, 0.498], ["Ca", "1a", 0.5082, 0.3776, 0], ["Al", "1a", 0.0011, 0.5956, -0.0012], ["Al", "1a", 0.0095, 0.0969, 0.498], ["Al", "1a", 0.041, 0.283, 0.2143], ["Al", "1a", 0.4616, 0.5856, 0.2845], ["Al", "1a", 0.4666, 0.0895, 0.7876], ["Al", "1a", 0.4903, 0.2794, 0.5042], ["Al", "1a", 0.5071, 0.7755, 0.0013], ["Al", "1a", 0.5371, 0.5922, 0.715], ["Si", "1a", 0.0355, 0.7859, 0.7089], ["Si", "1a", 0.5391, 0.0876, 0.21], ["Si", "1a", 0.9672, 0.2841, 0.7891], ["Si", "1a", 0.971, 0.7808, 0.2922], ["O", "1a", 0.0557, 0.4548, 0.8552], ["O", "1a", 0.0646, 0.9478, 0.3648], ["O", "1a", 0.1214, 0.7735, 0.8871], ["O", "1a", 0.1233, 0.2648, 0.4017], ["O", "1a", 0.2243, 0.1756, 0.854], ["O", "1a", 0.2254, 0.6701, 0.3566], ["O", "1a", 0.2647, 0.7154, 0.6457], ["O", "1a", 0.2838, 0.1984, 0.1478], ["O", "1a", 0.3669, 0.6097, 0.0953], ["O", "1a", 0.3772, 0.1011, 0.5985], ["O", "1a", 0.4286, 0.4182, 0.6336], ["O", "1a", 0.4418, 0.92, 0.1388], ["O", "1a", 0.5637, 0.4134, 0.3713], ["O", "1a", 0.5724, 0.9203, 0.8775], ["O", "1a", 0.6362, 0.0971, 0.3885], ["O", "1a", 0.6384, 0.6099, 0.9031], ["O", "1a", 0.7394, 0.7088, 0.3542], ["O", "1a", 0.7425, 0.2138, 0.8576], ["O", "1a", 0.7648, 0.1595, 0.1429], ["O", "1a", 0.7766, 0.6756, 0.6431], ["O", "1a", 0.871, 0.265, 0.6114], ["O", "1a", 0.8844, 0.7734, 0.1146], ["O", "1a", 0.9425, 0.4549, 0.1281], ["O", "1a", 0.9484, 0.9533, 0.6366]], "relaxed_in": "r²SCAN", "before_relaxation": {"source": "a calculated one from the Open Quantum Materials Database", "space_group": "P1", "cell": {"a": 5.266, "b": 8.625, "c": 9.602, "alpha": 90.18, "beta": 105.87, "gamma": 90.43}, "sites": [["Ca", "1a", 0, 0, 0], ["Ca", "1a", 0.0007, 0.4963, 0.5022], ["Ca", "1a", 0.5051, 0.8724, 0.4984], ["Ca", "1a", 0.5081, 0.3759, 0.0004], ["Al", "1a", 0.0014, 0.5958, 0.0001], ["Al", "1a", 0.0111, 0.0967, 0.4991], ["Al", "1a", 0.0403, 0.2833, 0.215], ["Al", "1a", 0.4629, 0.5847, 0.2846], ["Al", "1a", 0.468, 0.0868, 0.7879], ["Al", "1a", 0.4932, 0.2758, 0.5033], ["Al", "1a", 0.5072, 0.7747, 0.0006], ["Al", "1a", 0.5399, 0.59, 0.7155], ["Si", "1a", 0.0375, 0.7853, 0.7092], ["Si", "1a", 0.5387, 0.0869, 0.21], ["Si", "1a", 0.968, 0.2835, 0.7896], ["Si", "1a", 0.9718, 0.7813, 0.2922], ["O", "1a", 0.06, 0.455, 0.8555], ["O", "1a", 0.068, 0.9498, 0.3637], ["O", "1a", 0.1224, 0.7733, 0.8882], ["O", "1a", 0.1243, 0.265, 0.4025], ["O", "1a", 0.2231, 0.1713, 0.8557], ["O", "1a", 0.2254, 0.668, 0.3585], ["O", "1a", 0.2689, 0.7154, 0.6448], ["O", "1a", 0.2854, 0.2012, 0.1465], ["O", "1a", 0.3677, 0.6078, 0.0953], ["O", "1a", 0.3793, 0.0987, 0.5985], ["O", "1a", 0.4292, 0.4151, 0.6339], ["O", "1a", 0.4381, 0.9181, 0.1395], ["O", "1a", 0.5689, 0.4119, 0.3714], ["O", "1a", 0.5777, 0.9169, 0.876], ["O", "1a", 0.635, 0.0972, 0.3897], ["O", "1a", 0.6385, 0.6068, 0.9037], ["O", "1a", 0.7378, 0.711, 0.3554], ["O", "1a", 0.7399, 0.2152, 0.8589], ["O", "1a", 0.7671, 0.157, 0.142], ["O", "1a", 0.7804, 0.672, 0.6421], ["O", "1a", 0.874, 0.264, 0.6109], ["O", "1a", 0.8858, 0.7734, 0.1137], ["O", "1a", 0.9395, 0.4567, 0.1312], ["O", "1a", 0.9461, 0.9533, 0.6367]]}}, "notes_on_the_results": {"notes": ["Through their 8 O, Ca1 and Ca3 each share edges with 2 Ca, 5 Al and 2 Si, and corners with 1 Al and 3 Si. Through their 8 O, Ca2 and Ca4 each share edges with 2 Ca, 5 Al and 2 Si, and corners with 3 Al and 1 Si. Through its 4 to 6 O, each Al shares edges with 2 to 3 Ca and 0 to 2 Al, and corners with 0 to 2 Ca, 2 to 4 Al (Al–O–Al 117 to 145°) and 2 to 4 Si. Through its 4 O, each Si shares edges with 2 Ca, and corners with 2 Ca and 5 Al.", "Another structure of this formula, one from the Materials Project in space group C2, lies 1 meV per atom below the crystal, which counts as a tie, and has nearly the same volume.", "The relaxed crystal is itself among the listed phases, one from the Materials Project, and the Materials Project or the COD lists a sample in its space group.", "No moments survive from a start with parallel spins.", "The band gap is direct, at Γ. The valence bands are as high at the zone-boundary point k = (0, 0.5, 0), to within 0.01 eV. Here k is in the reciprocal axes of the conventional cell."]}, "run_times": {"relaxation_and_ground_state": ["The learned potential PET-MAD, first guess at the structure, which DFT may not use (40 atoms): 27 s on 4 vCPUs (AMD EPYC).", "r²SCAN single point, 2 runs (40 atoms): 19 s (24 k-points, spin-polarised) and 31 s (90 k-points) on 16 vCPUs (AMD EPYC).", "r²SCAN relaxation (40 atoms, 24 k-points, 5 steps): 18 s on 16 vCPUs (AMD EPYC).", "r²SCAN single point with band energies, 2 runs (40 atoms, 24 k-points): 18 s (bands at 15 k-points) and 36 s (bands at 69 k-points) on 16 vCPUs (AMD EPYC).", "Together these used 34 vCPU-minutes."]}}